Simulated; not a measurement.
{"material": "amorphous Si₃₃Te₆₇", "nominal_atomic_percent": {"Si": 33.0, "Te": 67.0}, "how_its_cells_were_made": "A learned potential (a NEP) cooled 6 melts of about 100 atoms (starting temperature 1200 K) at 0.7 K/ps, under 0.3 GPa, and another, PET-MAD, annealed them. VASP, in r²SCAN+rVV10 without spin, then relaxed each glass's atoms and volume at 0 K. The melts were cooled under a load, which was chosen to bring six trial glasses near their measured densities. So fast a quench leaves more disorder than a real glass has, and the composition may really crystallise or unmix.", "cell": "Number 5 of 6. One cell's values scatter about the glass's.", "atoms_in_the_cell": {"Si": 33, "Te": 67}, "structure": {"method": "A learned potential's quench, last relaxed in r²SCAN+rVV10 by our DFT code.", "cubic_cell_side_angstrom": 15.406, "positions_angstrom": {"Si": [[8.81, 6.74, 12.43], [10.79, 2.68, 5.38], [8.9, 3.84, 4.57], [14.77, 7.46, 11.06], [11.62, 14.83, 13.48], [5.36, 15.34, 11.66], [15.06, 3.49, 10.85], [10.88, 13.11, 1.44], [11.28, 7.46, 10.0], [5.28, 3.5, 4.38], [5.35, 11.74, 5.43], [8.71, 12.97, 4.36], [7.45, 6.6, 10.52], [0.79, 11.15, 6.47], [6.64, 9.94, 13.43], [7.3, 7.71, 13.97], [2.02, 9.2, 5.98], [15.24, 1.9, 0.49], [11.27, 14.7, 6.92], [3.42, 11.9, 4.12], [8.01, 13.72, 12.32], [10.65, 14.31, 4.69], [13.86, 12.28, 8.01], [12.21, 11.66, 0.16], [3.51, 3.63, 5.86], [7.05, 5.28, 1.51], [2.02, 2.84, 2.82], [13.31, 1.06, 13.41], [2.75, 8.76, 12.49], [2.59, 2.89, 8.65], [3.11, 2.09, 10.81], [13.25, 8.7, 1.17], [5.39, 6.37, 13.73]], "Te": [[10.76, 4.82, 10.03], [10.23, 1.53, 7.57], [6.57, 13.98, 5.29], [13.73, 10.66, 6.09], [12.66, 12.54, 13.27], [11.27, 6.12, 6.65], [4.91, 11.47, 7.86], [8.16, 4.8, 8.93], [8.78, 3.5, 2.04], [14.5, 5.47, 2.15], [6.44, 14.89, 13.93], [1.71, 3.55, 12.29], [8.97, 10.67, 5.43], [5.64, 5.86, 3.52], [10.83, 8.28, 12.31], [13.53, 7.83, 8.87], [3.1, 1.29, 6.76], [2.43, 13.55, 0.58], [7.38, 8.91, 9.48], [0.16, 3.61, 8.4], [0.71, 7.24, 6.58], [0.25, 1.0, 2.82], [11.16, 1.06, 3.51], [1.65, 4.7, 4.53], [7.92, 7.63, 1.0], [5.93, 4.21, 14.93], [1.79, 7.58, 10.43], [1.49, 13.16, 5.09], [12.31, 12.86, 3.5], [8.91, 6.29, 5.1], [5.57, 2.4, 11.21], [13.06, 2.93, 15.14], [3.97, 8.88, 7.53], [5.1, 5.98, 11.25], [8.46, 12.49, 1.9], [0.73, 11.77, 8.94], [10.32, 15.21, 0.16], [14.57, 7.07, 15.18], [14.17, 9.18, 12.77], [6.59, 9.87, 4.28], [6.71, 13.84, 10.17], [9.72, 4.4, 12.67], [3.19, 7.3, 14.52], [4.45, 13.46, 2.42], [1.5, 3.82, 0.54], [13.7, 5.31, 11.97], [1.28, 10.67, 13.3], [12.13, 12.01, 9.81], [8.73, 11.34, 12.85], [9.98, 15.13, 11.59], [14.39, 10.99, 1.25], [7.13, 2.46, 5.71], [2.89, 14.99, 11.19], [5.46, 10.71, 0.11], [12.8, 4.15, 5.37], [0.03, 0.01, 14.23], [3.77, 12.2, 13.87], [13.48, 1.51, 10.93], [11.0, 9.47, 0.31], [4.06, 4.87, 7.99], [4.35, 1.82, 2.77], [12.77, 7.41, 3.23], [4.88, 9.93, 11.52], [10.17, 12.69, 8.03], [9.87, 8.6, 8.24], [2.74, 9.53, 3.52], [13.75, 14.73, 7.27]]}}, "density": {"method": "The volume that VASP's r²SCAN+rVV10 gave after the learned potential's quench.", "known_error": "It was about 4% under the measured density in 32 chalcogenide glasses and films.", "g_per_cm3": 4.3}, "thermal_conductivity": {"method": "Calculated by the harmonic theory of Allen and Feldman, in r²SCAN+rVV10 without spin, by our plane-wave PAW DFT code. That relaxed the cell's atoms again at its volume, to 0.003 eV/Å, and found its force constants by perturbation theory, at 300 eV and Γ. They were interpolated to 4×4×4 wavevectors, with the long-ranged forces of the Born charges. A mode's diffusivity sums its couplings to the others by the heat flux, and we gave that sum's delta function a Gaussian's standard deviation of 0.34 meV, which is four spacings of the lower half of the modes. The modes have Bose–Einstein statistics, and the structure is frozen at every temperature. Anharmonicity, the long free paths of sound waves, any electrons' heat and a film's interfaces are left out.", "known_error": "It usually reads low, and it failed its check on changes. For about 35 chalcogenide glasses and films at room temperature, it gave a median of about 0.75 of the measured value, and 0.6 to 1.15 for eight in ten. Most bulk selenides read about 0.7, as did Ge₂Sb₂Te₅, the best-measured film, while one laboratory's films and two Te-rich glasses mostly read high. It followed the changes among bulk Ge–Ga–Se glasses, but among like tellurides it did worse than assuming none. Other temperatures are unchecked, and many such glasses soften or crystallise below 600 K.", "at_300_k_w_per_m_k": 0.115, "along_x_y_and_z_at_300_k_w_per_m_k": [0.123, 0.107, 0.114], "by_temperature_w_per_m_k": {"100 K": 0.101, "150 K": 0.108, "200 K": 0.111, "250 K": 0.114, "300 K": 0.115, "400 K": 0.116, "500 K": 0.117, "600 K": 0.118}}, "dielectric_response": {"method": "Perturbation theory in r²SCAN+rVV10 by our DFT code, on one shifted k-point, with the ions' part from the harmonic modes at Γ. One soft mode can dominate that part in a cell.", "known_error": "These weren't checked against measurements, and defect levels in a quenched cell's gap can inflate them. In 99 chalcogenide cells the electronic constant was a median 6% above that of a method in VASP, and the static one 9%.", "electronic_dielectric_constant": 8.59, "static_dielectric_constant": 12.2, "mean_born_charges_e": {"Si": 1.6, "Te": -0.79}}, "run_times": ["r²SCAN+rVV10 relaxation, perturbation theory with a field and Allen–Feldman sums in our DFT code (100 atoms): 3,358 s on 16 vCPUs (AMD EPYC)."]}